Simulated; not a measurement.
{"formula": "La2BC2", "space_group": "I4/mmm", "property": "optical response and colour of a metal", "method": {"name": "r²SCAN", "program": "dft", "known_error": "In our tests on 21 metals, its reflectance near 633 nm missed the measured one by 4 percentage points in the median, but by 19 to 28 in copper, TiN and AuAl₂, and in an earlier test by 38 in VN."}, "notes": ["The spectrum is that of independent particles, without local fields or spin–orbit coupling. The free electrons' damping isn't calculated, but taken as 0.1 eV. The transitions between bands are smeared by 0.1 eV, and their lifetimes, which would smooth peaks and dips, are left out.", "A reflectance is a flat surface's at normal incidence, and the colour is that of its mirror reflection in daylight. They and ε are means over polarisations. The film is free-standing and has that mean ε, and the sunlight is AM1.5G. The sphere is far smaller than the wavelength, and a value for a range is a mean over photon energy. The dip is the lowest clear local minimum from 390 to 750 nm, and its place is only rough.", "r²SCAN misplaces the f levels of La, so the transitions from or to them are unreliable.", "The lowest plasmon is taken as the first energy at which ε₁ rises through zero with an ε₂ under 2, or under 5 if that zero is sharp. The strongest peak of energy loss can lie far higher."], "structure": {"cell": {"a": 3.939, "c": 11.199}, "sites": [["La", "4e", 0, 0, 0.3558], ["B", "2a", 0, 0, 0], ["C", "4e", 0, 0, 0.1324]], "relaxed_in": "r²SCAN", "starting_structure": "a calculated one from the Alexandria database"}, "values": {"unscreened_plasma_energy_of_free_electrons_eV": 4.29, "least_unscreened_plasma_energy_over_polarisations_eV": 3.58, "polarisation_of_plasmon_and_onset": "along c", "lowest_plasmon_eV": 5.6, "interband_onset_eV": null, "reflectance_percent": {"450 nm": 22, "550 nm": 18, "633 nm": 21, "650 nm": 22}, "permittivity_at_633_nm": {"ε1": 1.7, "ε2": 3.9}, "dip_in_reflectance": {"wavelength_nm": 560, "reflectance_percent": 18}, "interband_ε2": {"0.5 eV": 9.4, "0.75 eV": 12, "1 eV": 5.9, "1.25 eV": 5.3, "1.5 eV": 4.6, "2 eV": 3.5, "3 eV": 4.5, "5 eV": 8.7}, "colour_CIELAB": {"L*": 50, "a*": 6, "b*": -7, "C*": 9}, "sunlight_absorbed_by_an_opaque_piece_percent": 60, "daylight_through_a_10_nm_film_percent": 69, "width_of_hyperbolic_range_eV": 0.0, "absorption_of_a_small_sphere_in_water_um2_per_um3": {"400 to 700 nm": 13, "700 to 1350 nm": 18}, "mean_interband_ε2_from_800_to_2500_nm": 7.9}, "ground_state": {"method": "r²SCAN", "program": "dft", "energy_above_hull_meV_per_atom": 0, "magnetic_order": "none"}, "notes_on_the_results": {"notes": ["The free electrons' plasma energy is 4.29 eV (3.6 across c and 5.4 along c). The plasmon is given for light polarised along c, where the crystal conducts best. That polarisation's ε₁ first rises through zero at 1.87 eV, but with an ε₂ of 5.0 that is too damped to count as a plasmon. With such a loss a zero counts only if its width is under a fifth of its energy, and this one's width is 0.96 eV. The lowest zero that is sharp, or has little loss, is the plasmon at 5.60 eV. By axis, the lowest plasmons are: none under 8 eV (a zero at 1.54 eV is too damped) across c and 5.60 eV (a zero at 1.87 eV is too damped) along c.", "Up to 8 eV, the mean ε₂ of the transitions between bands has local peaks of 15 at 0.6 eV, 8.9 at 4.4 eV and 7.5 at 6.6 eV. For light polarised along c, the ε₂ of the transitions between bands is already over 1 at 0.3 eV, the lowest energy that is looked at, so no onset is given. A clear window, in which it stays under 1 just above the plasmon, is looked for only where the plasmon lies under 5 eV.", "At 633 nm, depending on the polarisation, it reflects 18% across c and 27% along c, a contrast of 9 points.", "Between 0.5 and 5 eV, a small sphere of it in water absorbs with its most prominent peak at 1.59 eV, where its cross-section for each volume is 25 μm² per μm³ and ε is −3.6 + 5.6i for the polarisation that absorbs most. By 5 eV that cross-section has risen further, to 38. The sphere's plasmon needs ε₁ near −3.5 and a small ε₂.", "From 5.02 eV to 5.60 eV, ε₁ is negative for one polarisation and positive for another, and that is the widest of several such stretches. But to count as hyperbolic it has to be larger in size than ε₂ in both, and no such range is 0.05 eV wide. Within that stretch it comes nearest at 5.45 eV, where ε is 4.0 + 6.1i across c and −2.3 + 3.4i along c."]}, "run_times": {"this_property": ["r²SCAN single point with independent-particle optics (5 atoms, 800 k-points, 400-point k-mesh for the optics, 69 bands, k·p interpolation between the k-points): 35 s on 4 vCPUs (AMD EPYC)."]}}